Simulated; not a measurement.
{"formula": "RbCl", "space_group": "Fm-3m", "property": "the volume at which its energy is least, and the bulk modulus", "method": {"name": "AFQMC on the volume, starting from the crystal as relaxed in r²SCAN+rVV10", "program": "Our DFT code; VASP 6.6.1", "by_quantity": ["bulk modulus: AFQMC, under hydrostatic pressure; in a supercell of 8 atoms, carried to the infinite crystal by the RPA", "volume: AFQMC; in a supercell of 8 atoms, carried to the infinite crystal by the RPA"], "in_general": "Auxiliary-field quantum Monte Carlo (AFQMC), without a constraint, in a supercell of up to 168 electrons, carried to the infinite crystal by Hartree–Fock and the random-phase approximation (RPA). It takes three volumes, without vibrations. For twelve simple crystals its volumes lay 0.9% above the measurements in Goldzak et al. (2022) on average, and r²SCAN's 1.2%. Its bulk moduli missed by 2% (at most 8%), and r²SCAN's by 3%. Our DFT code does the random walk, with harder atomic datasets than a ground state's, at their own cutoff. VASP gives Hartree–Fock and the RPA. Our own scripts choose the supercells, extrapolate in the basis and the k-mesh, and add the parts.", "caveats": ["Our DFT code calculated the energy by auxiliary-field quantum Monte Carlo (AFQMC) at 31.75, 35.08 and 38.77 Å³ per atom, in a supercell of 8 atoms at one k-point, with a basis made from PBEsol's orbitals. VASP carried it to the infinite crystal by the random-phase approximation (RPA) on Hartree–Fock orbitals.", "The errors are judged from the walk's noise, and from our tests on other crystals against measurements and in larger supercells."]}, "notes": ["Our DFT code calculated the energy by auxiliary-field quantum Monte Carlo (AFQMC) at 31.75, 35.08 and 38.77 Å³ per atom, in a supercell of 8 atoms at one k-point, with a basis made from PBEsol's orbitals. VASP carried it to the infinite crystal by the random-phase approximation (RPA) on Hartree–Fock orbitals.", "The errors are judged from the walk's noise, and from our tests on other crystals against measurements and in larger supercells. The curve's shape is r²SCAN+rVV10's: the volume takes only its slope from AFQMC, and the bulk modulus its curvature too."], "structure": {"cell": {"a": 6.547}, "sites": [["Rb", "4a", 0, 0, 0], ["Cl", "4b", 0.5, 0.5, 0.5]], "relaxed_in": "r²SCAN+rVV10", "starting_structure": "a measured one from the Crystallography Open Database"}, "values": {"volume_by_AFQMC_in_Å³_per_atom": 34.76, "correction_by_AFQMC_to_the_volume_in_%": -0.9, "bulk_modulus_by_AFQMC_in_GPa": 16}, "notes_on_the_results": {"notes": ["Volume by AFQMC: 34.76 ± 0.44 Å³ per atom, with the atoms at rest, which is 0.9% smaller than r²SCAN+rVV10's 35.08. That makes a = 6.527 ± 0.028 Å. The difference is no more than the error, so it doesn't settle which volume is the larger.", "Bulk modulus by AFQMC: 16 ± 2 GPa, at that volume. On the same path r²SCAN+rVV10 gives 18 GPa, at its own volume.", "From the smallest volume to the largest, AFQMC's energy changes by 3 meV per atom, and r²SCAN+rVV10's by −4. Of AFQMC's, Hartree–Fock gives −127, the RPA's correlation 109 and the walk 22.", "Found in the same way, and set against r²SCAN+rVV10's, the volume with Hartree–Fock alone is far over 5% larger, and with the RPA on Hartree–Fock orbitals it is about 2% larger."], "on_the_method": {"uncertainty_of_the_calculation": {"bulk modulus": "2.0 GPa", "volume": "0.44 Å³ per atom"}}}, "run_times": {"this_calculation": ["Our DFT code, PBEsol ground state (2 atoms, 4×4×4 k-mesh): 1 s on 4 vCPUs (Intel Xeon).", "Our DFT code, r²SCAN+rVV10 relaxation in a fixed cell, 3 runs (2 atoms, 8×8×8 k-mesh, 1 step): 3 to 4 s each on 4 vCPUs (Intel Xeon), summing to 11 s.", "Our DFT code, free-projection AFQMC energy with its PBEsol orbitals, 3 runs (8 atoms, 1 k-point, 56 correlated electrons, 182 orbitals): from 3.7 min to 5.6 min (both of those: statistical error of 0.8 meV per atom) on 32 vCPUs (Intel Xeon), summing to 14 min."]}}